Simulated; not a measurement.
{"formula": "TlCoFe2Br8", "space_group": "P1", "property": "electric field gradients and quadrupole couplings", "method": {"name": "r²SCAN+U+rVV10 (U = 2.3 eV on Co and 2.5 eV on Fe)", "program": "dft", "known_error": "In our tests on 74 crystals, none a known magnet or with a U, 83 quadrupole couplings lay typically 10% from the measured ones, but small ones can be far off, and in four salts with nearly degenerate d orbitals Fe's Mössbauer splittings were mostly 1.6 to 3 times too large."}, "notes": ["The gradients are for atoms at rest. Vzz is the tensor's principal value of largest size. A coupling is the size of eQVzz/h, for the isotope's tabulated quadrupole moment Q (Stone, IAEA, INDC(NDS)-0833, 2021). A site's number counts its element's sites in the structure's order.", "Spin–orbit coupling is left out, which can move the gradients at and beside Tl. In our tests it moved some heavy elements' by next to nothing, and Bi's in Bi₂Se₃ by over half.", "We haven't compared a gradient at Tl with measurement, so the known error doesn't cover it.", "The gradients are those of the magnetic state, whose order, uneven filling of the orbitals or slight distortion can give a site a gradient or an asymmetry that the structure's symmetry forbids. Where it makes a site's atoms differ, the largest is given. An NQR line leaves out the hyperfine field of that order, which would split it.", "The remaining notes are on the crystal's structure and ground state.", "In our tests on five chlorides and bromides, the gap in r²SCAN with a U was up to 1.5 eV too narrow.", "r²SCAN+U+rVV10 can choose the wrong magnetic order, or give one to a crystal that really has none.", "With a U, an order of the d orbitals can distort a crystal far more than it really does."], "caution": "Some of these results are doubtful; see the notes after them.", "structure": {"cell": {"a": 6.427, "b": 6.468, "c": 9.356, "alpha": 83.37, "beta": 84.04, "gamma": 70.02}, "sites": [["Tl", "1a", 0, 0, 0], ["Co", "1a", 0.0162, 0.9589, 0.4781], ["Fe", "1a", 0.3786, 0.3281, 0.2683], ["Fe", "1a", 0.6195, 0.5623, 0.6956], ["Br", "1a", 0.2251, 0.6844, 0.6947], ["Br", "1a", 0.2454, 0.1946, 0.5021], ["Br", "1a", 0.2703, 0.7393, 0.2788], ["Br", "1a", 0.3468, 0.2488, 0.029], ["Br", "1a", 0.7149, 0.6278, 0.9144], ["Br", "1a", 0.7319, 0.1719, 0.6873], ["Br", "1a", 0.7648, 0.7153, 0.4832], ["Br", "1a", 0.7915, 0.2377, 0.2842]], "relaxed_in": "r²SCAN+U+rVV10 (U = 2.3 eV on Co and 2.5 eV on Fe)", "starting_structure": "a calculated one from the Alexandria database"}, "values": {"sites": {"Tl": {"Vzz_1e21_V_per_m2": -10.1, "asymmetry": 0.25}, "Co": {"Vzz_1e21_V_per_m2": 7.89, "asymmetry": 0.12, "isotope": "59Co", "quadrupole_coupling_size_MHz": 80.1, "highest_NQR_line_MHz": 17.1}, "Fe1": {"Vzz_1e21_V_per_m2": 15.5, "asymmetry": 0.45}, "Fe2": {"Vzz_1e21_V_per_m2": -2.85, "asymmetry": 0.11}, "Br1": {"Vzz_1e21_V_per_m2": 23.6, "asymmetry": 0.52, "Vzz_axis": "at 16° to its shortest bond (to Fe)", "isotope": "79Br", "quadrupole_coupling_size_MHz": 176, "highest_NQR_line_MHz": 92.0}, "Br2": {"Vzz_1e21_V_per_m2": -20.7, "asymmetry": 0.87, "Vzz_axis": "at 89° to its shortest bond (to Fe)", "isotope": "79Br", "quadrupole_coupling_size_MHz": 155, "highest_NQR_line_MHz": 86.6}, "Br3": {"Vzz_1e21_V_per_m2": 18.9, "asymmetry": 0.66, "Vzz_axis": "at 32° to its shortest bond (to Fe)", "isotope": "79Br", "quadrupole_coupling_size_MHz": 141, "highest_NQR_line_MHz": 75.5}, "Br4": {"Vzz_1e21_V_per_m2": 17.9, "asymmetry": 0.36, "Vzz_axis": "towards a neighbouring Fe", "isotope": "79Br", "quadrupole_coupling_size_MHz": 133, "highest_NQR_line_MHz": 68.1}, "Br5": {"Vzz_1e21_V_per_m2": 21.4, "asymmetry": 0.1, "Vzz_axis": "towards a neighbouring Fe", "isotope": "79Br", "quadrupole_coupling_size_MHz": 160, "highest_NQR_line_MHz": 80.0}, "Br6": {"Vzz_1e21_V_per_m2": 23.3, "asymmetry": 0.43, "Vzz_axis": "at 15° to its shortest bond (to Fe)", "isotope": "79Br", "quadrupole_coupling_size_MHz": 174, "highest_NQR_line_MHz": 89.8}, "Br7": {"Vzz_1e21_V_per_m2": 24.4, "asymmetry": 0.64, "Vzz_axis": "at 18° to its shortest bond (to Fe)", "isotope": "79Br", "quadrupole_coupling_size_MHz": 182, "highest_NQR_line_MHz": 97.1}, "Br8": {"Vzz_1e21_V_per_m2": 17.7, "asymmetry": 0.76, "Vzz_axis": "at 31° to its shortest bond (to Fe)", "isotope": "79Br", "quadrupole_coupling_size_MHz": 132, "highest_NQR_line_MHz": 72.0}}}, "ground_state": {"method": "r²SCAN+U+rVV10", "program": "dft", "energy_above_hull_meV_per_atom": 80, "magnetic_order": "ferrimagnetic", "kind_of_order_is_decided_in_this_method": false}, "notes_on_the_results": {"notes": ["By Löwdin's projections, Br1's p orbital along the axis of Vzz holds 1.71 electrons, and the two across it 1.88 each on average; Br6's p orbital along the axis of Vzz holds 1.71 electrons, and the two across it 1.87 each on average; Br7's p orbital along the axis of Vzz holds 1.70 electrons, and the two across it 1.88 each on average. These counts move charge from anions to cations, so they compare only between sites with like neighbours, and to about 0.03 electron. In our tests an imbalance of under 0.2 electron followed the gradient poorly.", "Where the asymmetry is near 1, Vzz's sign and axis say little.", "The remaining notes are on the crystal's structure and ground state.", "The crystal's relaxation began in space group C2/m with 12 atoms in the primitive cell, and didn't keep that symmetry.", "The magnetic order is undecided, since the lowest states are too close to rank with confidence.", "The electrons with a U may settle in several states, and this is the lowest that a search found in this cell."]}, "run_times": {"this_property": ["r²SCAN+U+rVV10 single point with electric field gradients (12 atoms, 120 k-points, spin-polarised): 2.0 min on 16 vCPUs (Intel Xeon).", "r²SCAN+U+rVV10 single point (12 atoms, 120 k-points, spin-polarised): 1.9 min on 16 vCPUs (Intel Xeon).", "Together these used 62 vCPU-minutes."]}}